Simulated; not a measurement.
{"formula": "YNbO4", "space_group": "I4_1/a", "property": "point defect", "of": {"defect": "W on Nb's site"}, "method": {"name": "HSE06 supercell at one k-point, with the atoms held where r²SCAN left them after a search in PBEsol, and corrected for its size, with a higher spin's energy counted from its closed shell's by a second code", "program": "VASP 6.6.1, with our DFT code for the band gap and the permittivities, our DFT code for the energy of a higher spin against its closed shell, and pydefect 0.10.1 for the correction", "known_error": "Twenty donors' levels were 0.13 eV from measured ones on average, but the eight deeper than 0.1 eV were 0.3 off and the worst 1.2. None of those checks against measurement had a state whose energy was counted from its closed shell's by a second code, as one is here."}, "notes": ["Charges from +1 to −1 were calculated, in a supercell of 60 atoms whose images lie 9.9 Å apart. There, at one mean-value k-point, away from Γ, VASP relaxed nine defect structures with PBEsol, and then, with r²SCAN, the best at each charge that the defect held. A relaxation stops, often at its first step in the second functional, once it is predicted to gain under 4 meV more in the first or 8 meV in the second, and that gain is counted. One that runs out of steps may have up to 50 meV left. The size correction (after Kumagai and Oba) uses a static permittivity of 14 to 21 by axis.", "Where W has a partly filled d or f shell, its levels are less sure, since its structures and spins are r²SCAN's, and a hybrid too can misplace such a shell.", "The remaining notes are on the crystal's structure and ground state.", "A measured crystal that otherwise matches it is reported with a distortion to a lower symmetry, which the calculated one lacks.", "In a wide-gap oxide of Ti, V, Nb, Ta, Mo or W, the gap in r²SCAN is typically 0 to 15% below the measured edge of absorption, by our tests."], "caution": "Some of these results are doubtful; see the notes after them.", "values": {"host_band_gap_eV": 5.46, "stable_charges": [1, 0, -1], "transition_levels": [{"charges": "+1/0", "above_valence_band_eV": 3.93, "below_conduction_band_eV": 1.53}, {"charges": "0/-1", "above_valence_band_eV": 4.72, "below_conduction_band_eV": 0.73}]}, "structure": {"origin_choice": 2, "cell": {"a": 5.198, "c": 10.983}, "sites": [["Y", "4a", 0, 0.25, 0.125], ["Nb", "4b", 0, 0.25, 0.625], ["O", "16f", 0.1774, 0, 0.2853]], "relaxed_in": "r²SCAN", "starting_structure": "a calculated one from the Materials Project"}, "ground_state": {"method": "r²SCAN", "program": "our DFT code", "energy_above_hull_meV_per_atom": 0, "magnetic_order": "none"}, "notes_on_the_results": {"notes": ["VASP then ran HSE06 on three of the defect's structures and on the perfect cell, with the atoms held. Those are the states that were stable in r²SCAN or might become so, and the hybrid hasn't tested any other charge. The valence-band top is the perfect cell's highest level, moved by r²SCAN's step from its k-point to the true top, and the gap of 5.5 eV is HSE06's by our DFT code.", "As the Fermi level rises through the gap, the defect's charge goes from +1 to 0, then −1. (+1/0) lies 3.93 eV above the valence-band top and 1.53 eV below the conduction-band bottom. (0/−1) lies 4.72 eV above the valence-band top and 0.73 eV below the conduction-band bottom.", "At a charge of +1, it has 4 O at 1.81 Å, where Nb had 4 O at 1.87 Å. At a charge of 0, with one unpaired electron and 85% of the atoms' spin on one W, it has 4 O at 1.86 to 1.89 Å, where Nb had 4 O at 1.87 Å. At a charge of −1, with two unpaired electrons and 76% of the atoms' spin on one Nb and one W, it has 4 O at 1.86 to 1.91 Å, where Nb had 4 O at 1.87 Å, and lies 0.3 Å off the site.", "Where a closed shell's last filled and first empty orbitals lay close in energy and were at least partly localised, our DFT code relaxed it in r²SCAN both without spin and as a triplet. For the charge of −1, where they lay 0.18 eV apart, the triplet was then relaxed in VASP too, and there it lies 0.42 eV lower than the closed shell, and so takes its place. Our DFT code then ran HSE06 on both spins, each held at its own structure in r²SCAN. The higher spin's energy is VASP's for the closed shell plus our DFT code's difference, and its atoms' spins are our DFT code's, by Hirshfeld's partition. In HSE06 the triplet at −1 is 0.86 eV lower than the closed shell, and takes its place. No state with opposed spins and no net moment was sought.", "Each charge's spin was chosen in PBEsol, unless a triplet was run as above, and at a k-point that splits degenerate levels, so a higher one may be the true one. Only the nearest neighbours are listed, so longer bonds may be left out.", "In the study in r²SCAN, the last electron at a charge of −1 is bound hardly more deeply, if at all, than one that traps itself in the perfect crystal, which gains 0.70 eV with its self-interaction avoided. So it may belong or pass to the host, and that charge may not be stable. In such a compound of Nb, HSE06's gap may be too wide as well as too narrow, and the levels' depths err with it.", "Another form of this crystal is 3 meV per atom lower, so this one may be unstable to a distortion that this supercell can't hold."]}, "run_times": {"this_property": ["Our DFT code, r²SCAN single point (12 atoms, 75 k-points): 5 s on 4 vCPUs (AMD EPYC).", "Our DFT code, HSE06 single point with band energies (12 atoms, 32 k-points, bands at 3 k-points): 29 s on 16 vCPUs (AMD EPYC).", "Our DFT code, r²SCAN single point with band energies (12 atoms, 128 k-points, bands at 4 k-points): 8 s on 4 vCPUs (AMD EPYC).", "Our DFT code, r²SCAN DFPT Γ-point phonons, permittivity and Born charges with their ground state (12 atoms, 75 k-points, further k-points of its own for the field's response): 14 s on 16 vCPUs (AMD EPYC).", "pydefect, finite-size charge corrections, 13 runs: 2 to 3 s each on 4 vCPUs, summing to 30 s.", "Our DFT code, r²SCAN relaxation of a supercell's atoms, to compare its spins, 2 runs (60 atoms, 1 k-point): 2.3 min (6 steps) and 8.6 min (spin-polarised, 8 steps) on 4 vCPUs (Intel Xeon).", "Our DFT code, HSE06 single point of a supercell, to compare its spins, 2 runs (60 atoms, 1 k-point): 1.9 min and 3.6 min (spin-polarised) on 4 vCPUs (Intel Xeon).", "Its runs, timed or not, include those on the perfect crystal, and the semilocal search for the defect's structures."]}}